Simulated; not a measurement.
{"formula": "Li6NBrCl2", "space_group": "C2/m", "property": "relaxed structure and formation energy", "method": {"name": "r²SCAN", "program": "dft", "known_error": "On compounds other than oxides and halides in our tests, it missed measured formation enthalpies by 0.06 eV per atom and volumes by 1.6% on average. Its competing phases and elements may have used any of our builds. Put on one zero, their energies agreed within 0.13 meV per atom in nine of ten, but about one magnetic run in fifty ended in another state."}, "notes": ["A learned potential took the relaxation's first steps, and DFT finished it. No distortion of lower symmetry was looked for, except any that an order of spins or orbitals brings, so the crystal may be unstable against one.", "The hull is built from a list of measured and predicted phases of these elements, in the same method. Most of those were relaxed by a learned potential and then loosely by DFT, which in a few left the potential's cell as it was.", "A label such as Li1 counts that element's sites, in the structure's order.", "The formation energy is relative to bcc Li, N₂ molecules, solid Br₂ and Cl₂ molecules.", "Our list of phases has no other structure of this formula, so none was compared.", "The gap in r²SCAN is typically 20 to 30% too narrow, by our tests."], "values": {"formation_energy_eV_per_atom": -1.342, "energy_above_hull_meV_per_atom": 29, "cohesive_energy_eV_per_atom": 3.16, "band_gap_eV": 3.03, "gap_is_direct": false, "least_direct_gap_eV": 3.04, "density_g_per_cm3": 2.01, "volume_Å3_per_atom": 17.09, "magnetic_order": "none", "dimensions_of_bonding": 3, "is_polar": false, "nearest_neighbours_Å": {"Li–N": 1.91, "Li–Cl": 2.4, "Li–Br": 2.53}, "neighbours": {"Li1": "1 N at 1.91 Å, 2 Cl at 2.51 Å and 1 Br at 2.53 Å [LiNCl₂Br tetrahedron, angles 91 to 129°]", "Li2": "1 N at 1.91 Å, 2 Cl at 2.40 and 2.74 Å, 4 Li at 2.56 to 2.83 Å and 1 Br at 2.87 Å", "N": "6 Li at 1.91 Å", "Br": "6 Li (2 at 2.53 and 4 at 2.87 Å, the nearest two 180° apart)", "Cl": "6 Li (2 at 2.40, 2 at 2.51 and 2 at 2.74 Å)"}, "lowest_mixture_of_other_formulas": [{"formula": "Li5NBr2", "space_group": "Immm", "share_of_atoms": 0.4, "formation_energy_eV_per_atom": -1.119, "structure_is_from": "the Materials Project"}, {"formula": "LiCl", "space_group": "Fm-3m", "share_of_atoms": 0.3, "formation_energy_eV_per_atom": -2.071, "structure_is_from": "the Materials Project"}, {"formula": "Li4NCl", "space_group": "R-3m", "share_of_atoms": 0.3, "formation_energy_eV_per_atom": -1.006, "structure_is_from": "the Materials Project"}], "energy_above_that_mixture_meV_per_atom": 29}, "structure": {"cell": {"a": 8.037, "b": 7.915, "c": 6.495, "beta": 124.2}, "sites": [["Li", "4i", 0.1292, 0, 0.8271], ["Li", "8j", 0.16, 0.1765, 0.2269], ["N", "2a", 0, 0, 0], ["Br", "2b", 0, 0.5, 0], ["Cl", "4h", 0, 0.2251, 0.5]], "relaxed_in": "r²SCAN", "before_relaxation": {"source": "a calculated one, made by putting other elements into a structure from the Materials Project or the Crystallography Open Database and relaxing it with the learned potential PET-OMat", "space_group": "C2/m", "cell": {"a": 8.123, "b": 7.86, "c": 6.603, "beta": 124.14}, "sites": [["Li", "4i", 0.1235, 0, 0.8223], ["Li", "8j", 0.162, 0.1785, 0.2212], ["N", "2a", 0, 0, 0], ["Br", "2b", 0, 0.5, 0], ["Cl", "4h", 0, 0.2267, 0.5]]}}, "notes_on_the_results": {"notes": ["Through its 1 N, 1 Br and 2 Cl, Li1 shares edges with 5 Li, and corners with 10 Li (Li–N/Cl/Br–Li 96 to 180°). Through its 1 N, 1 Br and 2 Cl, Li2 shares edges with 4 Li, and corners with 12 Li (Li–N/Cl/Br–Li 94 to 180°).", "No moments survive from a start with parallel spins.", "The band gap is indirect, from the zone-boundary point k = (1, 0, −0.5) to Γ. The least direct gap lies at Γ. Here k is in the reciprocal axes of the conventional cell."]}, "run_times": {"relaxation_and_ground_state": ["r²SCAN single point, 2 runs (10 atoms): 13 s (60 k-points, spin-polarised) and 13 s (245 k-points) on 4 vCPUs (Intel Xeon).", "r²SCAN relaxation (10 atoms, 60 k-points, 5 steps): 11 s on 4 vCPUs (Intel Xeon).", "r²SCAN single point with band energies (10 atoms, 60 k-points, bands at 120 k-points): 6 s on 16 vCPUs (Intel Xeon).", "r²SCAN single point with band energies (10 atoms, 60 k-points, bands at 43 k-points): 10 s on 4 vCPUs (Intel Xeon).", "Together these used 4.7 vCPU-minutes."]}}